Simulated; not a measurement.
{"formula": "Rb2MgCrF6", "space_group": "I4/mmm", "property": "magnetic ground state among collinear orders", "method": {"name": "r²SCAN+U (U = 1 eV on Cr)", "program": "dft", "known_error": "On oxides and halides with a U in our tests, it told rightly whether a magnet has a net moment or is an antiferromagnet in 158 of 184, missed measured ordered moments by 0.3 μB on average, and gave an order to 10 of 11 that really have none. Its competing phases and elements may have used any of our builds. Put on one zero, their energies agreed within 0.13 meV per atom in nine of ten, but about one magnetic run in fifty ended in another state."}, "notes": ["The moments are spins alone, and a site's is that within a sphere whose radius is about 0.4 of its atom's shortest bond.", "In our tests on five chlorides and bromides, the gap in r²SCAN with a U was up to 1.5 eV too narrow. We have tested no fluoride, whose gap may be several eV too narrow."], "caution": "Some of these results are doubtful; see the notes after them.", "structure": {"cell": {"a": 5.7, "c": 8.839}, "sites": [["Rb", "4d", 0, 0.5, 0.25], ["Mg", "2a", 0, 0, 0], ["Cr", "2b", 0, 0, 0.5], ["F", "4e", 0, 0, 0.2219], ["F", "8h", 0.2519, 0.2519, 0]], "relaxed_in": "r²SCAN+U (U = 1 eV on Cr)", "starting_structure": "a calculated one from the Alexandria database"}, "values": {"magnetic_order": "ferromagnetic", "kind_of_order_is_decided_in_this_method": false, "net_moment_μB_per_formula_unit": 4.0, "magnetisation_T": 0.32, "site_moments_μB": {"Cr": 3.13}, "list_of_orders_from_another_structure_or_filling": [{"order": "spins opposed in half of the Cr–Cr pairs at 5.81 Å and all at 5.93 Å", "energy_meV_per_magnetic_atom": -0.2}, {"order": "spins opposed in half of the Cr–Cr pairs at 5.81 Å and half at 5.93 Å", "energy_meV_per_magnetic_atom": 0.0}, {"order": "parallel spins", "energy_meV_per_magnetic_atom": 0}, {"order": "spins opposed in all of the Cr–Cr pairs at 5.81 Å and none at 5.93 Å", "energy_meV_per_magnetic_atom": 0.3}]}, "ground_state": {"method": "r²SCAN+U", "program": "dft", "energy_above_hull_meV_per_atom": 24}, "notes_on_the_results": {"notes": ["By their coarse meshes of k-points, the list's energies can be several meV off.", "The runs in the list of orders may have had another structure, spin state or filling of the orbitals than the ground state, so their energies needn't measure the coupling of its spins.", "The lowest orders that were compared lie within 1 meV per magnetic atom of each other, so in this method the crystal would order only below about 10 K, if at all, unless other pairs of spins couple more strongly.", "The lowest calculated mixture of competing phases rests on the fitted energy of Cr, with which that metal's compounds are usually off by 0.1 eV for each of its atoms, and seldom by over 0.3. Alloys and other metal-rich compounds of Cr are left out in r²SCAN+U, and one of them might lower the mixture.", "The magnetic order is undecided, since the lowest states are too close to rank with confidence.", "This is the lowest state found from four collinear starts and from another calculation's result. The list's distances and energies, per Cr, are from rougher runs with fewer k-points, on the structure to which parallel spins first relaxed. In the rougher runs, an opposed order at −0.2 meV per Cr has a gap in r²SCAN+U that is 0.22 eV wider than parallel spins'.", "Parallel spins end 108 meV per Cr lower from a later start than from an earlier one, which may come from another structure, other moments or another filling of the orbitals.", "The electrons with a U may settle in several states, and this is the lowest that a search found in this cell. The orbitals with a U have less symmetry than the starting structure, and the atoms were free to follow.", "The search for the ground state also went on from the structure and moments of another calculation of this crystal, which had ended lower than its usual starts, and whose times aren't counted here. That calculation began from its own structure, in space group I4/mmm, which may have been a measured one."]}}